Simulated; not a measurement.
{"formula": "CaZrS3", "space_group": "Pnma", "property": "relaxed structure and formation energy", "method": {"name": "r²SCAN", "program": "dft", "known_error": "On compounds other than oxides and halides in our tests, it missed measured formation enthalpies by 0.06 eV per atom and volumes by 1.6% on average. Its competing phases and elements may have used one too. Put on one zero, their energies agreed within 0.13 meV per atom in nine of ten, but about one magnetic run in fifty ended in another state."}, "notes": ["A learned potential took the relaxation's first steps, and DFT finished it. No distortion of lower symmetry was looked for, except any that an order of spins or orbitals brings, so the crystal may be unstable against one.", "The hull is built from a list of measured and predicted phases of these elements, in the same method. Most of those were relaxed by a learned potential and then loosely by DFT, which in a few left the potential's cell as it was.", "In our tests the cohesive energies of 22 transition metals missed by 0.4 eV per atom on average, and a compound carries its elements' errors in proportion.", "A label such as S1 counts that element's sites, in the structure's order.", "The formation energy is relative to fcc Ca, ω-Zr (lower in r²SCAN than its usual form) and orthorhombic S₈.", "Our list of phases has no other structure of this formula, so none was compared.", "The gap in r²SCAN is typically 20 to 30% too narrow, by our tests."], "values": {"formation_energy_eV_per_atom": -2.035, "energy_above_hull_meV_per_atom": 29, "cohesive_energy_eV_per_atom": 5.36, "band_gap_eV": 1.55, "gap_is_direct": true, "least_direct_gap_eV": 1.55, "density_g_per_cm3": 3.39, "volume_Å3_per_atom": 22.26, "magnetic_order": "none", "dimensions_of_bonding": 3, "is_polar": false, "nearest_neighbours_Å": {"Zr–S": 2.55, "Ca–S": 2.82}, "neighbours": {"Ca": "8 S (6 at 2.82 to 3.01 and 2 at 3.40 Å) [1 more S at 3.99 Å]", "Zr": "6 S (4 at 2.55 and 2 at 2.57 Å) [ZrS₆ octahedron]", "S1": "2 Zr at 2.55 Å (141° apart) and 2 Ca at 2.82 and 2.83 Å", "S2": "2 Zr at 2.55 and 2.57 Å (141° apart) and 3 Ca (1 at 2.86, 1 at 3.01 and 1 at 3.40 Å)"}, "shortest_distances_of_other_pairs_Å": {"Ca–Zr": 3.76}, "lowest_mixture_of_other_formulas": [{"formula": "ZrS2", "space_group": "P-3m1", "share_of_atoms": 0.5, "formation_energy_eV_per_atom": -1.793, "structure_is_from": "the Materials Project"}, {"formula": "Ca6ZrS8", "space_group": "Fm-3m", "share_of_atoms": 0.5, "formation_energy_eV_per_atom": -2.335, "structure_is_from": "our own calculations"}], "energy_above_that_mixture_meV_per_atom": 29}, "structure": {"cell": {"a": 7.056, "b": 9.623, "c": 6.556}, "sites": [["Ca", "4c", 0.0921, 0.25, 0.4671], ["Zr", "4a", 0, 0, 0], ["S", "4c", 0.4648, 0.25, 0.6253], ["S", "8d", 0.1904, 0.5635, 0.683]], "relaxed_in": "r²SCAN", "before_relaxation": {"source": "a calculated one from the Materials Project", "space_group": "Pnma", "cell": {"a": 7.082, "b": 9.662, "c": 6.588}, "sites": [["Ca", "4c", 0.0928, 0.25, 0.4666], ["Zr", "4a", 0, 0, 0], ["S", "4c", 0.4655, 0.25, 0.6254], ["S", "8d", 0.1906, 0.5641, 0.6834]]}}, "notes_on_the_results": {"notes": ["Through its 8 S, Ca shares faces with 2 Zr, edges with 4 Ca and 4 Zr, and corners with 6 Ca and 2 Zr. Through its 6 S, Zr shares faces with 2 Ca, edges with 4 Ca, and corners with 2 Ca and 6 Zr (Zr–S–Zr 141°).", "The relaxed crystal is itself among the listed phases, one from the Materials Project, and the Materials Project or the COD lists a sample in its space group.", "No moments survive from a start with parallel spins.", "The band gap is direct, at Γ."]}, "run_times": {"relaxation_and_ground_state": ["r²SCAN single point, 2 runs (20 atoms): 26 s (96 k-points) and 30 s (24 k-points, spin-polarised) on 4 vCPUs (AMD EPYC).", "r²SCAN relaxation (20 atoms, 24 k-points, 4 steps): 10 s on 16 vCPUs (AMD EPYC).", "r²SCAN single point with band energies, 2 runs (20 atoms, 24 k-points): 8 s (bands at 25 k-points) and 10 s (bands at 57 k-points) on 16 vCPUs (AMD EPYC).", "r²SCAN single point with band energies, 2 runs (20 atoms, 24 k-points): 11 s (bands at 7 k-points) and 19 s (bands at 10 k-points) on 4 vCPUs (AMD EPYC).", "Together these used 13 vCPU-minutes."]}}